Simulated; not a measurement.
{"formula": "GaNbO4", "space_group": "P2/c", "property": "effective masses", "method": {"name": "r²SCAN without spin–orbit coupling or phonons, as the bare bands' conductivity masses, averaged over each edge's carriers at 300 K", "program": "The DFT code and BoltzTraP2 26.3.1", "known_error": "In our tests against HSE06 with spin–orbit coupling, r²SCAN's mean masses were 8% off for the electrons of 12 semiconductors and 13% off for the holes of nine, which were mostly too light."}, "notes": ["A carrier's mass is the harmonic mean over directions.", "The distance to the next band is the least at one k-point, among the states within 0.1 eV of the edge.", "Coordinates of k are in the reciprocal axes of the conventional cell.", "The remaining notes are on the crystal's structure and ground state.", "In a wide-gap oxide of Ti, V, Nb, Ta, Mo or W, the gap in r²SCAN is typically 0 to 15% below the measured edge of absorption, by our tests."], "caution": "Some of these results are doubtful; see the notes after them.", "values": {"electron_mass_mₑ": 1.2, "electron_masses_by_direction_mₑ": {"at 18° from the normal to the ab plane": 0.7, "along b": 1.7, "at 18° from a": 2.0}, "electron_density_of_states_mass_mₑ": 2.1, "effective_density_of_conduction_states_at_300_K_per_cm3": 7.5e+19, "conduction_bottom_at": "near k = (0.06, 0, −0.44)", "distance_to_the_next_conduction_band_eV": 0.0, "hole_mass_mₑ": 2.6, "hole_masses_by_direction_mₑ": {"at 29° from c": 2.2, "at 29° from the normal to the bc plane": 2.4, "along b": 4.0}, "hole_density_of_states_mass_mₑ": 5.8, "effective_density_of_valence_states_at_300_K_per_cm3": 3.5e+20, "valence_top_at": "near k = (0.38, 0, −0.08)", "distance_to_the_next_valence_band_eV": 0.01}, "structure": {"cell": {"a": 4.612, "b": 5.575, "c": 4.95, "beta": 90.89}, "sites": [["Ga", "2e", 0, 0.1657, 0.25], ["Nb", "2f", 0.5, 0.6849, 0.25], ["O", "4g", 0.2287, 0.1135, 0.9224], ["O", "4g", 0.2717, 0.3862, 0.4205]], "relaxed_in": "r²SCAN", "starting_structure": "a calculated one from the Alexandria database"}, "ground_state": {"method": "r²SCAN", "program": "dft", "energy_above_hull_meV_per_atom": 0, "magnetic_order": "none"}, "notes_on_the_results": {"notes": ["HSE06 puts the valence top at Γ, so the holes' masses may differ from these."]}, "run_times": {"this_property": ["r²SCAN single point with band energies, 2 runs (12 atoms, 72 k-points): 6 s (bands at 2 k-points) and 11 s (bands at 126 k-points) on 4 vCPUs (AMD EPYC).", "r²SCAN single point with band energies, 4 runs (12 atoms, 72 k-points): from 6 s (bands at 263 k-points) to 12 s (bands at 320 k-points) on 16 vCPUs (AMD EPYC), summing to 36 s.", "BoltzTraP2, band interpolation and Boltzmann transport (12 atoms, 6 bands, 636 irreducible k-points): 9 s on 4 vCPUs (AMD EPYC).", "Together these used 11 vCPU-minutes."]}}